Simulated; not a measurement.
{"film": "amorphous In–Ga–Zn oxide (In:Ga:Zn = 2:1:2)", "defect": "an oxygen vacancy", "method": "Plane-wave PAW DFT in VASP 6.6.1, with the potentials In_d, Ga_d_GW, Zn, O and H, at 450 eV, in a periodic amorphous cell of about 72 metal atoms, made self-consistent at the one k-point (¼, ¼, ¼). Each run begins with a rough one in PBEsol, which in a charged cell gives a BRMIX warning, as it starts from neutral atoms. Every run is a single point at a structure that r²SCAN relaxed in our DFT code, in a cell that a learned potential had quenched. A defect's structure is a minimum from a search about one site. It needn't be the lowest there, nor its charge the stable one. The cell has one defect for about 100 O, and a uniform background cancels any charge. Its O are matched to the perfect film's by the least movement, which also names any vacant site, and a distance from the defect is from the nearest of that site and its H. r²SCAN and LAK are meta-GGAs, and HSE06 is a screened hybrid. A quadrupole coupling, as NMR sees it, is C_Q = eQV_zz/h, where V_zz is the largest principal value in size of the electric field gradient at the nucleus, with the atoms at rest and no spin. η is that tensor's asymmetry, from 0 to 1, and near 1 the sign of C_Q means little. Q is 2.85783 for ²H, −25.58 for ¹⁷O, 772 for ¹¹⁵In, 107 for ⁷¹Ga and 122 for ⁶⁷Zn, in mb (Pyykkö, Mol. Phys. 116, 1328, 2018), the last good to 8%. The cores are frozen, so their polarisation is left out. The atoms described are any H, any hydroxyl's O, the nearest metal to any H on metal and, where electrons are trapped, the nearby metal or pair of metals whose spheres gain most s electrons in r²SCAN. Beside an H, those must also match the metals that hold the electrons in our DFT code. If that leaves no O or no metal, the most changed one is added, which is that within 4 Å whose 1s level the defect moves most, up or down. In, Ga and Zn count as bonded to O within 2.65, 2.35 and 2.5 Å, and to H within 2.45, 2.2 and 2.25, and H to O within 1.3.", "film's_making": "The film is modelled by 7 cubic, periodic and stoichiometric cells of 161 atoms, with no surface and no hydrogen of their own. A learned potential cooled each from a melt, at 10 K/ps from 1,900 to 700 K, at no pressure. 1 more of this film's cells was dropped for beginning to crystallise. r²SCAN relaxed the cells to zero pressure, though a cube keeps a shear stress of about 1 GPa, and aged them: it put a vacancy (neutral, and +2) or a proton at each O, or a hydride beside each metal atom, relaxed, undid that and relaxed again, and kept any form that was over 0.04 eV lower with no O–O or metal–metal bond. A wider search can still find lower ones. A sputtered or ALD film isn't made so, and its structure may differ.", "known_errors": "Against PySCF's r²SCAN with all electrons in 11 small molecules, the gradients at In, Ga and Zn were on average 10 to 12% too small with the usual potentials, and 2 to 4% with semicore ones, which free the next s and p shells. With either they were about 4% too small at O, and 3% too large at H. In four cells of amorphous InGaZnO₄, semicore potentials raised In's by 10%, Ga's by 9% and Zn's by 4%. No value here is corrected for that. In five defects' cells with the usual potentials, a cutoff of 600 eV or four k-points moved an element's in r²SCAN by under 1% on average. No larger cell was tried, and no second code has repeated a film.", "lab_check": "Against seven measured couplings of Zn, Ga and O in crystalline oxides and hydroxides, r²SCAN's median miss was 20%, which misses our bar of 15%, LAK's 20% and HSE06's 18%. r²SCAN's were 20 to 26% too small at three Ga, 43% at the one Zn, and up to 17% too large at three O. With semicore potentials, which we tried afterwards, its median miss was 18%. We found none at In or H, or in a film.", "series": "Quadrupole couplings: oxygen vacancies in amorphous In–Ga–Zn oxide (In:Ga:Zn = 2:1:2)", "cell": {"name": "cell 7, site 159", "atoms_with_no_defect": "In28 Ga14 Zn28 O91", "side_Å": 12.69, "film's_density_g/cm³": 6.03}, "charge": "+2", "metals_about_the_vacant_site_in_the_perfect_film": "In2GaZn", "atoms_within_4_Å_of_the_defect_or_described_below,_by_their_numbers_in_this_cell,_xyz_in_Å": "the vacant site: 0.00 0.00 0.00; Ga 34: -0.98 -0.44 1.16; O 108: 0.05 1.16 1.20; O 109: -0.95 -1.76 -0.18; Zn 69: 0.13 -1.10 -1.79; In 14: 0.95 2.41 -0.27; O 101: 1.92 -0.39 -1.99; In 1: 1.93 0.09 2.02; O 86: 0.09 -0.99 2.63; O 111: 2.57 1.13 0.31; O 98: -2.73 0.04 0.87; O 131: 0.11 2.53 -2.12; Zn 63: -1.41 2.31 2.00; O 78: -1.99 2.85 0.16; O 126: -0.42 0.05 -3.56; O 74: 3.08 -1.40 1.25; In 4: 3.54 -0.53 -0.73; O 140: 0.63 -2.97 -2.19; In 9: -3.40 -1.88 0.07; In 20: -0.14 -3.96 -0.43", "nuclei": [{"nucleus": "¹⁷O of atom 108", "is": "the most changed O within 4 Å", "neighbours_(and_how_many_O_each_metal_has)": "Ga at 1.90 Å (4 O), Zn at 2.02 Å (4 O), In at 2.13 Å (5 O), In at 2.32 Å (5 O)", "from_the_defect_Å": 1.67, "in_the_perfect_film": "Zn at 1.96 Å (5 O), Zn at 1.99 Å (5 O), In at 2.11 Å (6 O), In at 2.25 Å (6 O)", "moved_from_there_Å": 1.17, "in_the_perfect_film_in_r²SCAN": {"C_Q_MHz": 1.36, "η": 0.36}, "C_Q_MHz": {"r²SCAN": -2.64, "LAK": -2.52, "HSE06": -2.78}, "η": {"r²SCAN": 0.76, "LAK": 0.74, "HSE06": 0.72}}, {"nucleus": "⁶⁷Zn of atom 69", "is": "the most changed metal within 4 Å", "neighbours": "O at 1.94, 1.98, 2.04 and 2.18 Å; nearest metal In at 3.04 Å", "from_the_defect_Å": 2.11, "in_the_perfect_film": "O at 1.90, 1.94, 1.95 and 2.17 Å; nearest metal In at 2.99 Å", "moved_from_there_Å": 0.42, "in_the_perfect_film_in_r²SCAN": {"C_Q_MHz": 20.8, "η": 0.63}, "C_Q_MHz": {"r²SCAN": -18.0, "LAK": -18.2, "HSE06": -18.9}, "η": {"r²SCAN": 0.98, "LAK": 0.98, "HSE06": 0.93}}], "other_atoms_within_4_Å": {"columns": "the atom (and its neighbours), its distance from the defect in Å, C_Q in MHz in the perfect film in r²SCAN, the same here in r²SCAN, LAK and HSE06, and η here in r²SCAN", "rows": ["Ga 34 (4 O) 1.58 9.0 25.0 25.0 26.0 0.63", "O 109 (In2GaZn, was In2Ga) 2.00 4.59 4.20 4.01 4.31 0.20", "In 14 (5 O, was 6 O) 2.61 -333 -220 -217 -233 0.78", "O 101 (In2Zn) 2.80 5.05 6.03 5.66 6.26 0.41", "In 1 (5 O, was 6 O) 2.80 232 -258 -255 -272 0.91", "O 86 (In2GaZn) 2.82 -2.44 -2.54 -2.53 -2.55 0.26", "O 111 (In3Ga) 2.83 1.03 -0.94 -0.86 -1.01 0.70", "O 98 (In2Ga, was InGaZn2) 2.87 -4.03 5.21 4.79 5.50 0.77", "O 131 (In2GaZn) 3.31 -3.37 -3.49 -3.29 -3.66 0.53", "Zn 63 (4 O, was 5 O) 3.37 -8.3 29.0 29.5 29.0 0.15", "O 78 (In2Zn, was In3Zn) 3.48 4.80 5.59 5.12 5.87 0.47", "O 126 (In2GaZn) 3.59 2.82 2.58 2.35 2.69 0.52", "O 74 (In3) 3.61 4.02 3.73 3.35 4.03 0.53", "In 4 (5 O) 3.65 187 -269 -266 -286 0.68", "O 140 (In2GaZn, was InGaZn) 3.74 4.26 2.91 2.79 3.02 0.77", "In 9 (5 O, was 4 O) 3.89 -296 -361 -358 -383 0.83", "In 20 (6 O) 3.98 -171 -189 -188 -200 0.10"]}, "run_times": ["r²SCAN ground state, with core levels and field gradients, in VASP, 2 runs (160 to 161 atoms): 413 to 686 s each on 16 vCPUs (AMD EPYC).", "LAK ground state, with core levels and field gradients, in VASP (160 atoms): 854 s on 16 vCPUs (Intel Xeon).", "HSE06 ground state, with core levels and field gradients, in VASP (160 atoms): 2,802 s on 16 vCPUs (Intel Xeon)."]}